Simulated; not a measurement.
{"formula": "Sr2PtAu", "space_group": "P2_1/m", "property": "relaxed structure and formation energy", "method": {"name": "r²SCAN", "program": "our DFT code", "known_error": "On alloys and other crystals with few anions or none in our tests, it missed measured formation enthalpies by 0.05 eV per atom and volumes by 1.5% on average. Its competing phases and elements may have used one too. Put on one zero, their energies agreed within 0.13 meV per atom in nine of ten, but about one magnetic run in fifty ended in another state."}, "notes": ["A learned potential took the relaxation's first steps, and DFT finished it. No distortion of lower symmetry was looked for, except any that an order of spins or orbitals brings, so the crystal may be unstable against one.", "The values with spin–orbit coupling rest on a further run, with no atom moved. All the others leave it out. In our tests on six compounds, our DFT code and VASP differed by 0.01 eV per atom on average in the coupling's effect on the formation energy.", "The hull is built from a list of measured and predicted phases of these elements, in the same method. Most of those were relaxed by a learned potential and then loosely by DFT, which in a few left the potential's cell as it was.", "In our tests the cohesive energies of 22 transition metals missed by 0.4 eV per atom on average, and a compound carries its elements' errors in proportion.", "The states at the Fermi level are averaged over about 0.1 eV.", "A label such as Sr1 counts that element's sites, in the structure's order.", "The formation energy is relative to fcc Sr (ferromagnetic in r²SCAN, unlike the real metal; the moments lower it by about 8 meV per atom), fcc Pt and fcc Au."], "structure": {"cell": {"a": 6.099, "b": 4.587, "c": 8.485, "beta": 110.61}, "sites": [["Sr", "2e", 0.216, 0.25, 0.4351], ["Sr", "2e", 0.2272, 0.25, 0.9252], ["Pt", "2e", 0.6463, 0.25, 0.2871], ["Au", "2e", 0.6567, 0.25, 0.7879]], "relaxed_in": "r²SCAN", "before_relaxation": {"source": "a calculated one from the Alexandria database", "space_group": "P2_1/m", "cell": {"a": 6.145, "b": 4.618, "c": 8.546, "beta": 110.58}, "sites": [["Sr", "2e", 0.2162, 0.25, 0.4356], ["Sr", "2e", 0.2279, 0.25, 0.9249], ["Pt", "2e", 0.6487, 0.25, 0.2876], ["Au", "2e", 0.6591, 0.25, 0.7883]]}}, "values": {"formation_energy_eV_per_atom": -0.876, "energy_above_hull_meV_per_atom": 0, "cohesive_energy_eV_per_atom": 4.05, "band_gap_eV": 0.0, "states_at_fermi_level_per_eV_per_atom": 0.38, "unenhanced_sommerfeld_coefficient_mJ_per_K2_per_mol_of_atoms": 0.9, "density_g_per_cm3": 8.48, "volume_Å3_per_atom": 27.77, "magnetic_order": "none", "formation_energy_with_spin_orbit_eV_per_atom": -0.839, "band_gap_with_spin_orbit_eV": 0.0, "states_at_fermi_level_with_spin_orbit_per_eV_per_atom": 0.4, "dimensions_of_bonding": 3, "is_polar": false, "nearest_neighbours_Å": {"Pt–Au": 2.87, "Sr–Pt": 3.17}, "neighbours": {"Sr1": "4 Pt (2 at 3.18, 1 at 3.25 and 1 at 3.28 Å), 3 Au at 3.24 Å and 6 Sr (2 at 3.93, 2 at 3.97 and 2 at 4.01 Å)", "Sr2": "3 Pt (2 at 3.17 and 1 at 3.23 Å), 4 Au (1 at 3.22, 2 at 3.24 and 1 at 3.26 Å) and 7 Sr (2 at 3.87, 2 at 4.01 and 3 at 4.13 Å)", "Pt": "2 Au at 2.87 Å (106° apart) and 7 Sr at 3.17 to 3.28 Å", "Au": "2 Pt at 2.87 Å (106° apart) and 7 Sr (1 at 3.22, 5 at 3.24 and 1 at 3.26 Å)"}, "lowest_mixture_of_other_formulas": [{"formula": "SrAu", "space_group": "P2_1/m", "share_of_atoms": 0.5, "formation_energy_eV_per_atom": -0.822, "structure_is_from": "the Materials Project"}, {"formula": "SrPt", "space_group": "P6_3/mmc", "share_of_atoms": 0.5, "formation_energy_eV_per_atom": -0.902, "structure_is_by_analogy": true}], "energy_above_that_mixture_meV_per_atom": -14}, "notes_on_the_results": {"notes": ["Learned potentials relaxed some other structures of this formula and put them higher, and DFT didn't calculate them. The nearest is in space group Fm-3m, and is estimated to lie about 70 meV per atom higher.", "The relaxed crystal is itself among the listed phases, one from Alexandria.", "No lower state came from starting with parallel spins."]}, "run_times": {"relaxation_and_ground_state": ["The learned potential PET-MAD, first guess at the structure, which DFT may not use (8 atoms): 12 s on 4 vCPUs (AMD EPYC).", "Our DFT code, r²SCAN single point, 4 runs (8 atoms): from 14 s (150 k-points, light settings) to 17 s (150 k-points, spin-polarised, light settings) on 4 vCPUs (AMD EPYC), summing to 64 s.", "Our DFT code, r²SCAN single point (8 atoms, 384 k-points): 13 s on 16 vCPUs (AMD EPYC).", "Our DFT code, r²SCAN relaxation, 2 runs (8 atoms): 13 s (180 k-points, 5 steps) and 27 s (384 k-points, 4 steps) on 16 vCPUs (AMD EPYC).", "Our DFT code, r²SCAN single point with band energies (8 atoms, 200 k-points, bands at 297 k-points): 21 s on 16 vCPUs (AMD EPYC).", "Our DFT code, r²SCAN single point with density of states (8 atoms, 96 k-points, 768-point k-mesh for the density of states): 12 s on 16 vCPUs (AMD EPYC).", "Our DFT code, r²SCAN+SOC single point with density of states (8 atoms, 96 k-points, 768-point k-mesh for the density of states): 41 s on 16 vCPUs (AMD EPYC).", "Together these used 39 vCPU-minutes."]}}